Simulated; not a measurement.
{"formula": "Ba3Sc4O9", "space_group": "R-3m", "property": "point defect", "of": {"defect": "Sm on Sc's site", "site": ["Sc", "6c", 0, 0, 0.1577]}, "method": {"name": "r²SCAN supercell at one k-point, searched from several starting structures in PBEsol, relaxed in VASP, given its energies by single points in our DFT code, corrected for its size, and set against HSE06's band edges, with the 4f electrons of Sm held in the core, as many as Sm³⁺ has", "program": "VASP 6.6.1 for the supercells' structures, with our DFT code for their energies, our DFT code for the band edges and the permittivity, and pydefect 0.10.1 for the correction", "known_error": "This sort of defect wasn't checked systematically, but donors' levels deeper than 0.1 eV were 0.4 eV from measured ones on average, and anion vacancies' 0.6 eV; any level at which the 4f shell of Sm gains or loses an electron is missing, and so is any charge that needs one; formation energies were 0.5 eV off for Schottky and Frenkel pairs, nearly all in halides, and a like calculation of neutral oxygen vacancies was 0.8 eV off. All those tests but the oxygen vacancies' had VASP's energies for the supercells, and not our DFT code's. The cells weren't relaxed again in our DFT code, which would usually change the energies only slightly."}, "notes": ["The 4f electrons of Sm are held in the core, so any band edge, level or trapping that they would bring is left out.", "O₂ is taken as no richer than at 1000 K and 1 bar, and all else is at 0 K.", "The remaining notes are on the crystal's structure and ground state.", "The gap in r²SCAN is typically 20 to 30% too narrow, by our tests."], "caution": "Some of these results are doubtful; see the notes after them.", "values": {"host_band_gap_eV": 4.95, "stable_charges": [0, -1], "further_charges_may_be_stable": true, "transition_levels": [{"charges": "0/-1", "above_valence_band_eV": 4.52, "below_conduction_band_eV": 0.43}], "formation_energy_with_fermi_level_at_valence_band_top_eV": {"0": 0.48, "-1": 5.01}, "formation_energy_with_fermi_level_in_mid_gap_eV": 0.48, "growth_for_these_energies": {"favours_the_defect": "most", "chemical_potentials_from_elements_at_0_K_eV": {"Sm": -1.05, "Sc": -1.49}, "in_equilibrium_with": ["solid Ba₃Sc₂O₆ from OQMD", "solid BaSm₂Sc₂O₇ from the Materials Project"]}, "unpaired_electrons_outside_4f_shells": {"0": 0, "-1": 1}}, "structure": {"cell": {"a": 5.789, "c": 23.816}, "sites": [["Ba", "3a", 0, 0, 0], ["Ba", "6c", 0, 0, 0.4211], ["Sc", "6c", 0, 0, 0.1577], ["Sc", "6c", 0, 0, 0.2821], ["O", "9e", 0.5, 0, 0], ["O", "18h", 0.1614, 0.8386, 0.7769]], "relaxed_in": "r²SCAN", "starting_structure": "a calculated one, made by putting other elements into a structure from the Materials Project or the Crystallography Open Database and relaxing it with the learned potential PET-OMat"}, "ground_state": {"method": "r²SCAN", "program": "our DFT code", "energy_above_hull_meV_per_atom": 0, "magnetic_order": "none"}, "notes_on_the_results": {"notes": ["Charges from +2 to −4 were calculated, in a supercell of 64 atoms whose images lie 10.4 Å apart. There, at one mean-value k-point, away from Γ, VASP relaxed 24 defect structures with PBEsol, and then, with r²SCAN, the best at each charge that the defect held. A relaxation stops, often at its first step in the second functional, once it is predicted to gain under 4 meV more in the first or 8 meV in the second, and that gain is counted. One that runs out of steps may have up to 50 meV left. The size correction (after Kumagai and Oba) uses a static permittivity of 24 to 31 by axis. Of two sites it is on the one that is lowest at a charge of 0, by 0.98 eV in PBEsol. Its other charges were started only there, and on another site its levels may differ.", "Aligned by the mean electrostatic potential, HSE06's valence-band top lies 0.68 eV below r²SCAN's, and its conduction-band bottom 0.35 eV above r²SCAN's, whose gap is 3.92 eV with the supercell's settings. Unless it is said below, a deep level stays put while those edges move, so its depth changes by that edge's shift.", "The formation energies and levels are from single points in our DFT code with r²SCAN, at the same k-point, on the structures that VASP relaxed: the perfect cell's and the defect's at charges of +2, 0, −1, −2, −3 and −4, and also as the trapped hole distorts it. The elements' energies are our DFT code's too, as the chemical potentials are. The structures, the spins, the orbitals that decide which states count and the relaxation that follows a capture are VASP's. So are r²SCAN's own gap and band edges above, and the energy by which the perfect crystal traps a carrier, which therefore compares only roughly with the energies here. Our DFT code holds the 4f electrons of Sm in the core too, with an f projector that was set by agreement with VASP.", "It isn't clear whether one of its orbitals shifts with a band edge from r²SCAN to HSE06, which leaves its level (−1/−2) unsettled.", "At a charge of 0, it has 6 O at 2.19 to 2.37 Å, where Sc had 6 O at 2.06 to 2.25 Å. At a charge of −1, with one unpaired electron and 64% of the atoms' spin on two Ba, one Sm and one Sc, it has 6 O at 2.20 to 2.39 Å, where Sc had 6 O at 2.06 to 2.25 Å. At a charge of −2, with two unpaired electrons and 62% of the atoms' spin on four Ba, one Sm and one Sc, it has 6 O at 2.20 to 2.39 Å, where Sc had 6 O at 2.06 to 2.25 Å. At a charge of +1 the defect has the localised hole. 59% of its orbital is on one O, with 26% in all on two more O nearby. The first O's 3 bonds to Sc, of 2.05 to 2.24 Å, lengthen by between 0.03 and 0.21 Å, and its 3 bonds to Ba, of 2.87 to 3.14 Å, change by between −0.09 and +0.06 Å. Farther out, one O at 2.72 Å moves most, by 0.46 Å.", "At a charge of +2 it or the atoms near it can rearrange, but the best such structure that was found misses being stable by 0.58 eV where it comes nearest: it has 6 O at 2.18 to 2.29 Å, where Sc had 6 O at 2.06 to 2.25 Å, and 2 O atoms have moved 0.9 Å off their sites.", "The following capture's numbers are only for information, and aren't settled, since the energy of one of its two charges isn't. At a charge of +1 the defect can capture an electron from the conduction-band bottom, which frees 4.43 eV. The atoms then move, by 3.3 amu^½ Å in mass-weighted distance, and give 1.14 eV to phonons, so the emission peaks at 3.29 eV. Of that relaxation, 0.37 eV is the correction for the cell's size, mostly for the ions' polarisation beyond it. The motion and its forces are only those within the cell. By the forces that set off that motion, the phonons' mean energy is 53 meV, and so the Huang–Rhys factor is 22. That makes the band 0.58 eV wide at half its height in the cold, and 0.66 eV at 300 K. The two states' parabolas cross 2.4 eV up, which is the classical barrier to capture without light. Any error in HSE06's gap passes into these energies.", "The energy at a charge of −2 turns on whether one of its orbitals shifts with a band edge from r²SCAN to HSE06, so neither that nor its levels are settled. A hole traps itself beside it by 0.46 eV, and in the perfect crystal by 0.41 eV, both by VASP, so the defect hardly binds it, and the energy and levels at a charge of +1 aren't counted. Whether a charge more negative than −1 is stable isn't known, since that turns on an energy that this method can't give.", "These numbers aren't settled, and are only for information. With the Fermi level at the valence-band top, the formation energy came out at 0.54 eV at a charge of +2, −0.04 eV at +1, 9.78 eV at −2, 15.07 eV at −3 and 21.64 eV at −4. A localised carrier's energy is from an orbital of the distorted cell without it, and moves with its band edge from r²SCAN to HSE06. Counted from the valence-band top, the runs put the level (+1/0) at 0.52 eV and the level (−1/−2) at 4.77 eV.", "Each charge's spin was chosen in PBEsol, at a k-point that splits degenerate levels, so a higher one may be the true one. An electron that might trap itself beside it wasn't sought. Only the nearest neighbours are listed, so longer bonds may be left out. HSE06 often makes so wide a gap too narrow, by a few tenths of an eV or, in the widest, by over 2 eV, so levels may lie further from one edge or both than is given, and one just inside the true gap may be missed. The edges' error also passes into the formation energies of charged states, and of those with a shallow or localised carrier."]}, "run_times": {"this_property": ["Our DFT code, r²SCAN single point, 2 runs: 5 s (16 atoms, 49 k-points) and 19 s (64 atoms, 1 k-point) on 4 vCPUs.", "Our DFT code, r²SCAN single point, 7 runs (64 atoms, 1 k-point): from 14 s to 27 s (spin-polarised, charged cell) on 16 vCPUs (Intel Xeon), summing to 2.2 min.", "Our DFT code, HSE06 single point with band energies (16 atoms, 25 k-points, bands at 4 k-points): 52 s on 16 vCPUs (AMD EPYC).", "Our DFT code, r²SCAN single point with band energies, 2 runs (16 atoms, 108 k-points): 9 s (bands at 4 k-points) and 17 s (bands at 14 k-points) on 4 vCPUs.", "Our DFT code, r²SCAN DFPT Γ-point phonons, permittivity and Born charges with their ground state (16 atoms, 49 k-points, further k-points of its own for the field's response): 27 s on 16 vCPUs (AMD EPYC).", "pydefect, finite-size charge corrections, 31 runs: 2 to 5 s each on 4 vCPUs, summing to 75 s.", "Its runs, timed or not, include those on the perfect crystal, and any on an element, but not those behind its hull of competing phases."]}}